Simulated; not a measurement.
{"formula": "SrY2Mg3", "space_group": "P4/mmm", "property": "plasma frequency and Fermi velocity", "method": {"name": "r²SCAN", "program": "The DFT code and BoltzTraP2 26.3.1", "known_error": "In our tests on 28 metals, its plasma frequencies missed the measured ones by 13% in the median and were mostly too high, most of all in the magnets Fe and FeSn, at 1.7 and 2.6 times the measured."}, "notes": ["BoltzTraP2 interpolated the bands from 300 irreducible k-points. The sums over the Fermi surface are at 300 K, without spin–orbit coupling. The plasma frequency is Drude's, unscreened. All electrons are taken to have one mean free path λ, which isn't calculated. Correlations that make electrons heavier are left out."], "values": {"plasma_frequency_eV": 3.03, "rms_fermi_velocity_1e5_m_per_s": 3.59, "resistivity_times_mean_free_path_1e-16_ohm_m2": 20.6, "lowest_plasma_frequency_eV": 2.35, "highest_plasma_frequency_eV": 3.32, "resistivity_times_mean_free_path_along_best_axis_1e-16_ohm_m2": 17.7, "resistivity_times_mean_free_path_along_worst_axis_1e-16_ohm_m2": 30.2}, "structure": {"cell": {"a": 3.918, "c": 11.916}, "sites": [["Sr", "1a", 0, 0, 0], ["Y", "2g", 0, 0, 0.3464], ["Mg", "1d", 0.5, 0.5, 0.5], ["Mg", "2h", 0.5, 0.5, 0.1953]], "relaxed_in": "r²SCAN", "starting_structure": "a calculated one from the Alexandria database"}, "ground_state": {"method": "r²SCAN", "program": "dft", "energy_above_hull_meV_per_atom": 25, "magnetic_order": "none"}, "notes_on_the_results": {"notes": ["The plasma frequency is 3.32 eV in the ab plane and 2.35 along c, with a root mean square of 3.03. On their own k-mesh, these sums have 0.83 states per eV and atom at the Fermi level.", "The resistivity times λ is 17.7 × 10⁻¹⁶ Ω m² in the ab plane and 30.2 along c, with a harmonic mean of 20.6."]}, "run_times": {"this_property": ["r²SCAN single point with band energies, 2 runs (6 atoms, 256 k-points): 13 s (bands at 126 k-points) and 15 s (bands at 56 k-points) on 4 vCPUs (AMD EPYC).", "r²SCAN single point with band energies, 3 runs (6 atoms, 256 k-points): from 7 s (bands at 300 k-points) to 12 s (bands at 320 k-points) on 16 vCPUs (AMD EPYC), summing to 28 s.", "BoltzTraP2, band interpolation and Boltzmann transport, 3 runs (6 atoms, 6 bands): from 4 s (56 irreducible k-points) to 5 s (300 irreducible k-points) on 4 vCPUs (Intel Xeon), summing to 13 s.", "Together these used 10 vCPU-minutes."]}}